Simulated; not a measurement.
{"formula": "La3PtO7", "space_group": "Cmcm", "property": "magnetic moments under pressure", "method": {"name": "r²SCAN, from cells of slightly less and more volume with the shape and atoms relaxed, at 0 K", "program": "dft", "known_error": "In our tests of r²SCAN on three strongly magnetic metals, the net moment's fall with pressure was within 12% of the measured one in two of them, but three times too small in YFe₂, and in 29 crystals whose d ln m/d ln V was 1 or more, another meta-GGA found no magnetic order in half, and typically differed by a factor of two in the rest."}, "notes": ["The values leave out spin–orbit coupling.", "The remaining notes are on the crystal's structure and ground state.", "Without a U, r²SCAN can turn an insulating oxide or halide with moments into a metal.", "The magnetic orders were compared without spin–orbit coupling, which is strong on Pt, and can change which is lowest.", "r²SCAN can give a metal moments that are too large, or that the real one lacks, and can choose the wrong order."], "structure": {"cell": {"a": 11.251, "b": 7.487, "c": 7.594}, "sites": [["La", "4a", 0, 0, 0], ["La", "8g", 0.2216, 0.3144, 0.25], ["Pt", "4b", 0, 0.5, 0], ["O", "4c", 0, 0.4078, 0.25], ["O", "8g", 0.1305, 0.0314, 0.25], ["O", "16h", 0.1253, 0.3164, 0.5422]], "relaxed_in": "r²SCAN", "starting_structure": "a calculated one from the Alexandria database"}, "values": {"log_moment_slope_with_log_volume": -0.05, "hydrostatic_bulk_modulus_GPa": 114}, "ground_state": {"method": "r²SCAN", "program": "dft", "energy_above_hull_meV_per_atom": 27, "magnetic_order": "ferromagnetic"}, "notes_on_the_results": {"notes": ["With 2% less and more volume (steps of 0.02 in ln V), and the shape and atoms relaxed, in the same magnetic order, the pressure changes by +2.32 and −2.23 GPa, which is a bulk modulus of 114 GPa. Each 1% of volume changes a by 0.03%, b by 0.58% and c by 0.39%.", "The integral of the spin density's size, which is 0.10 μB per atom, changes by +0.14% when squeezed and by −0.07% when stretched, so d ln m/d ln V is −0.05. The net moment doesn't change.", "The remaining notes are on the crystal's structure and ground state.", "The ground state's Fermi level lies about 0.4 eV below a gap of about 1.2 eV, with 2 holes between them for every 22 atoms.", "Spin–orbit coupling takes the ground state's density of states at the Fermi level from 0.40 to 0.52 per eV per atom.", "Spin–orbit coupling takes the ground state's largest spin moment from 0.30 to 0.16 μB."]}, "run_times": {"this_property": ["r²SCAN relaxation in a fixed cell, 6 runs (22 atoms, 300 k-points, spin-polarised): from 50 s (2 steps) to 81 s (5 steps) on 16 vCPUs (AMD EPYC), summing to 6.8 min."]}}